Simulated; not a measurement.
{"material": "amorphous SiO₂/largely crystalline HfO₂ with an oxide layer of 50% Hg and 50% Sn", "family": "dipole layers between amorphous silica and largely crystalline hafnia", "design": {"dopant": "Hg", "codopant": "Sn", "share": 50}, "added_cations_1e14_per_cm2": {"Hg": 3.63, "Sn": 3.63}, "method": "Learned potentials made this structure. NEP89 quenched the two films, and PET-MAD relaxed them, and then, with every mass set to 25 u, melted the middle of the stack at 5000 K, held it at 3200 K for 4.5 ps, cooled it to 1400 K in 9 ps and then to 100 K, and relaxed it. r²SCAN at 500 eV (PAW, Γ point, dipole correction) then relaxed it for up to 12 steps, towards 0.12 eV/Å. Atoms tagged 0 stayed where the potentials put them, and those tagged 2 moved as one body. The undoped stacks' and crystalline oxides' values were calculated beforehand in the DFT code, with the same PAW files. A threshold shift is the vacuum step of a blank, which is the same stack with a layer of HfO₂, less this stack's.", "check_against_measurements": "This method missed its check: for six elements, differences between mean shifts were 0.32 V off, where 0.25 was allowed and predicting no change gives 0.44. That supports a large change's direction, and not its size. The other quantities are unchecked. No measured shift was compared for Hg. No measured shift was compared for Sn.", "limits": "There is no silicon channel, gate metal or fixed charge, and the layer was put at the interface by hand. The potentials have no explicit long-range electrostatics. PET-MAD's energies favour large dipoles more than r²SCAN's do, so it probably exaggerates differences between layers. The slab's free faces can set its gap. The melt's height is fixed by an assumed volume for each oxide, which the added thickness mostly repeats.", "note": "This is one small glass. Its step scatters from glass to glass by 0.6 to 1.2 V, depending on the layer, so only the mean of many is a prediction. A state's shares are as the DFT code divides it among the atoms, and another division would give other shares.", "zero_of_the_shifts": "The blank only adds HfO₂ to HfO₂, which should shift nothing, yet its vacuum step lies 0.26 ± 0.05 V from that of the stack with no layer, for an unknown cause. So the zero of these shifts is unsure by about that much, and those from the blank were mostly more negative than the measured ones.", "threshold_shift_of_all_cells_V": {"mean": -0.387, "standard_error": 0.074, "cells": 104, "mean_from_the_stack_with_no_layer": -0.126}, "r2SCAN": {"vacuum_step_hafnia_less_silica_eV": -1.431, "slab_gap_eV": 0.367, "highest_filled_state_shares": {"O": 0.82, "Si": 0.0, "Hf": 0.03, "Sn": 0.0, "Hg": 0.14}, "lowest_empty_state_shares": {"O": 0.6, "Si": 0.01, "Hf": 0.02, "Sn": 0.01, "Hg": 0.35}, "threshold_shift_V": -0.157, "largest_force_left_eV_per_angstrom": 1.024, "dopants": {"Hg": {"effective_coordination_number": 2.7, "oxygen_bond_angstrom": 2.16, "share_of_its_oxygens_on_Si": 0.27, "share_of_its_oxygens_on_Hf": 0.45}, "Sn": {"effective_coordination_number": 4.63, "oxygen_bond_angstrom": 1.988, "share_of_its_oxygens_on_Si": 0.33, "share_of_its_oxygens_on_Hf": 0.4}}, "Si_O_Si_bridges": 44, "oxygens_on_one_Si": 8, "O_O_bonds": 0}, "structure_from_the_learned_potentials": {"cell_angstrom": [10.5, 10.5, 29.0], "elements": "O Si O O Si O O O O O O O Si Si O O Si Si O O Si O O O O O O Si Si O Si Si O Si Si Si O Si O O O Si Si O O O O O Si Si O O Si Si O O O O O O Si O O O O Si O O O O Si O O O O Hf O O Hf O O O O O O O Hf O O O O O O Hf O O O O Hf O O O Hf Hf O O Hf Hf O O O O O O O O Hf O Hf O Hf Hf O Hf O Hf O Hf O Hf Hf O Hf O O Hf O Hf Hf O O Hf O Hf O O O Sn O O O O O O O Sn O Hg Sn O Hg Sn Hg Hg", "tags": "11101010001001110000010010011111101100010101111100010010000101001011001012222211221111222121212211221211112221111112122212222121211121212221121111111111111111111111", "positions_angstrom": [[5.388, 4.353, 9.653], [2.645, 7.715, 12.001], [9.599, 3.413, 12.175], [10.174, 3.996, 5.122], [5.903, 3.211, 10.744], [6.128, 1.006, 5.6], [5.58, 1.781, 9.984], [4.032, 7.667, 8.223], [0.287, 7.834, 7.438], [8.171, 8.088, 7.788], [5.861, 0.34, 16.232], [9.475, 1.37, 5.513], [5.433, 10.312, 6.494], [3.799, 4.469, 9.371], [9.73, 9.081, 9.762], [9.075, 0.792, 11.603], [9.619, 8.668, 8.188], [2.504, 10.096, 6.756], [2.319, 4.42, 5.501], [2.261, 8.677, 5.954], [0.765, 8.012, 5.894], [7.036, 6.987, 9.889], [1.303, 0.606, 6.383], [10.314, 9.224, 5.283], [8.015, 8.804, 11.45], [5.412, 8.695, 6.177], [7.575, 3.194, 5.424], [3.279, 1.386, 13.828], [4.433, 10.005, 11.889], [3.024, 3.653, 10.614], [7.784, 7.174, 11.337], [8.435, 2.265, 12.004], [10.161, 4.195, 9.733], [4.936, 7.294, 6.919], [2.473, 5.12, 11.161], [9.955, 4.726, 11.265], [6.409, 2.52, 7.726], [6.594, 1.3, 8.788], [6.242, 6.45, 7.366], [0.972, 5.085, 11.722], [8.523, 5.543, 8.346], [8.648, 10.06, 10.59], [10.264, 0.127, 6.167], [7.846, 0.516, 9.507], [3.116, 6.02, 18.621], [3.393, 0.672, 12.346], [5.231, 3.559, 12.131], [5.855, 10.248, 12.606], [9.132, 2.937, 5.831], [0.816, 5.0, 5.754], [6.099, 10.469, 7.977], [2.399, 8.158, 10.435], [6.217, 2.586, 6.101], [9.75, 4.507, 8.22], [3.862, 8.616, 12.563], [9.269, 3.171, 7.435], [0.504, 5.069, 7.352], [4.152, 6.164, 6.043], [0.719, 6.55, 5.19], [4.44, 9.65, 10.263], [3.755, 4.588, 6.273], [2.921, 5.802, 9.726], [2.544, 9.824, 8.348], [3.454, 4.271, 7.837], [9.062, 6.091, 11.326], [7.463, 6.754, 8.359], [10.223, 5.166, 14.258], [7.542, 3.058, 10.844], [3.888, 0.28, 6.353], [4.923, 3.544, 5.775], [3.392, 8.79, 9.311], [9.679, 10.195, 7.63], [10.492, 5.956, 18.828], [2.774, 2.392, 21.858], [0.048, 2.384, 22.052], [4.178, 7.634, 22.348], [2.806, 0.635, 23.809], [8.057, 0.636, 23.809], [2.092, 9.722, 16.443], [1.283, 7.89, 12.82], [0.042, 5.88, 22.057], [8.052, 4.135, 23.824], [1.109, 1.339, 19.729], [1.516, 7.88, 20.235], [3.87, 0.538, 20.175], [9.126, 7.673, 20.305], [9.425, 4.131, 22.348], [2.802, 4.132, 23.818], [0.367, 0.629, 23.868], [2.3, 5.558, 14.733], [2.765, 5.878, 21.861], [6.784, 4.536, 19.725], [8.015, 5.878, 21.862], [5.084, 5.781, 19.506], [8.024, 2.394, 21.862], [0.048, 9.379, 22.049], [6.159, 9.64, 18.794], [6.816, 7.224, 19.308], [1.515, 2.383, 23.44], [8.054, 7.632, 23.813], [1.677, 7.934, 15.91], [5.613, 7.638, 23.878], [5.058, 0.726, 17.958], [10.313, 0.491, 18.514], [3.192, 6.166, 12.176], [3.45, 1.907, 17.886], [4.178, 4.135, 22.348], [6.766, 2.386, 23.445], [5.294, 9.383, 22.056], [9.264, 2.295, 18.247], [8.853, 0.568, 20.162], [8.973, 9.46, 18.126], [4.277, 7.623, 20.251], [4.074, 4.122, 20.264], [3.834, 9.353, 17.745], [0.363, 7.632, 23.873], [10.382, 4.014, 18.114], [5.618, 0.635, 23.87], [9.43, 7.63, 22.345], [5.611, 4.135, 23.877], [7.838, 9.152, 19.739], [4.184, 0.637, 22.344], [2.802, 7.632, 23.815], [6.762, 5.884, 23.448], [5.299, 2.387, 22.055], [7.846, 2.636, 19.738], [5.291, 5.886, 22.062], [2.912, 9.172, 19.712], [2.772, 9.382, 21.86], [1.681, 5.986, 19.906], [8.4, 5.904, 19.535], [0.116, 10.489, 16.431], [1.514, 9.379, 23.44], [4.75, 1.901, 14.294], [8.024, 9.382, 21.861], [2.772, 2.398, 19.67], [0.36, 4.13, 23.874], [9.435, 0.631, 22.343], [6.764, 9.384, 23.442], [7.402, 8.058, 16.501], [8.11, 10.336, 14.63], [1.51, 5.879, 23.444], [6.302, 1.934, 18.867], [5.709, 8.138, 17.342], [1.468, 9.743, 18.399], [6.852, 6.648, 12.523], [2.214, 2.62, 13.65], [8.939, 9.259, 16.013], [9.284, 4.112, 20.24], [2.72, 0.344, 14.945], [5.365, 6.12, 17.538], [8.58, 5.002, 17.677], [4.7, 8.017, 15.577], [7.561, 2.152, 13.354], [9.536, 7.816, 14.857], [1.172, 3.901, 14.629], [1.449, 3.926, 19.403], [5.797, 7.494, 13.994], [0.706, 6.943, 14.448], [0.828, 3.507, 16.499], [3.39, 6.09, 16.423], [6.406, 0.729, 14.3], [7.382, 4.939, 15.958], [6.164, 4.229, 13.831]]}, "structure_after_r2SCAN": {"cell_angstrom": [10.5, 10.5, 29.0], "elements": "O Si O O Si O O O O O O O Si Si O O Si Si O O Si O O O O O O Si Si O Si Si O Si Si Si O Si O O O Si Si O O O O O Si Si O O Si Si O O O O O O Si O O O O Si O O O O Si O O O O Hf O O Hf O O O O O O O Hf O O O O O O Hf O O O O Hf O O O Hf Hf O O Hf Hf O O O O O O O O Hf O Hf O Hf Hf O Hf O Hf O Hf O Hf Hf O Hf O O Hf O Hf Hf O O Hf O Hf O O O Sn O O O O O O O Sn O Hg Sn O Hg Sn Hg Hg", "tags": "11101010001001110000010010011111101100010101111100010010000101001011001012222211221111222121212211221211112221111112122212222121211121212221121111111111111111111111", "positions_angstrom": [[5.4, 4.392, 9.638], [2.619, 7.758, 11.948], [9.613, 3.421, 12.175], [10.174, 3.996, 5.122], [5.914, 3.242, 10.711], [6.128, 1.006, 5.6], [5.588, 1.798, 9.996], [4.032, 7.667, 8.223], [0.287, 7.834, 7.438], [8.171, 8.088, 7.788], [5.858, 0.116, 16.119], [9.475, 1.37, 5.513], [5.433, 10.312, 6.494], [3.802, 4.485, 9.362], [9.727, 9.086, 9.769], [9.054, 0.806, 11.614], [9.619, 8.668, 8.188], [2.504, 10.096, 6.756], [2.319, 4.42, 5.501], [2.261, 8.677, 5.954], [0.765, 8.012, 5.894], [7.053, 6.977, 9.906], [1.303, 0.606, 6.383], [10.314, 9.224, 5.283], [8.043, 8.795, 11.474], [5.412, 8.695, 6.177], [7.575, 3.194, 5.424], [3.342, 1.45, 13.762], [4.436, 10.044, 11.831], [3.099, 3.679, 10.661], [7.847, 7.167, 11.316], [8.438, 2.29, 11.975], [10.192, 4.188, 9.729], [4.936, 7.294, 6.919], [2.502, 5.135, 11.167], [9.999, 4.717, 11.246], [6.409, 2.52, 7.726], [6.594, 1.3, 8.788], [6.242, 6.45, 7.366], [1.007, 5.061, 11.75], [8.523, 5.543, 8.346], [8.65, 10.064, 10.59], [10.264, 0.127, 6.167], [7.834, 0.516, 9.53], [3.186, 5.955, 18.272], [3.488, 0.791, 12.262], [5.297, 3.624, 12.135], [5.871, 10.2, 12.576], [9.132, 2.937, 5.831], [0.816, 5.0, 5.754], [6.099, 10.469, 7.977], [2.387, 8.175, 10.394], [6.217, 2.586, 6.101], [9.75, 4.507, 8.22], [3.77, 8.718, 12.547], [9.269, 3.171, 7.435], [0.504, 5.069, 7.352], [4.152, 6.164, 6.043], [0.719, 6.55, 5.19], [4.462, 9.639, 10.234], [3.755, 4.588, 6.273], [2.88, 5.792, 9.708], [2.544, 9.824, 8.348], [3.454, 4.271, 7.837], [9.118, 6.092, 11.321], [7.463, 6.754, 8.359], [10.22, 5.149, 14.22], [7.557, 3.098, 10.824], [3.888, 0.28, 6.353], [4.923, 3.544, 5.775], [3.398, 8.795, 9.28], [9.679, 10.195, 7.63], [10.539, 5.906, 18.582], [2.78, 2.442, 21.572], [0.055, 2.433, 21.767], [4.185, 7.683, 22.062], [2.813, 0.684, 23.523], [8.064, 0.685, 23.524], [2.047, 9.735, 16.265], [1.236, 7.883, 12.748], [0.048, 5.93, 21.771], [8.058, 4.184, 23.538], [0.943, 1.983, 18.839], [1.431, 7.989, 19.859], [3.746, 0.66, 19.831], [9.113, 7.738, 19.994], [9.431, 4.18, 22.062], [2.808, 4.182, 23.533], [0.374, 0.678, 23.582], [2.266, 5.478, 14.618], [2.772, 5.927, 21.575], [6.827, 4.582, 19.277], [8.022, 5.928, 21.577], [5.098, 5.843, 19.154], [8.031, 2.444, 21.577], [0.055, 9.428, 21.763], [6.085, 9.635, 18.603], [6.814, 7.252, 18.969], [1.522, 2.432, 23.155], [8.061, 7.681, 23.528], [1.613, 7.929, 15.831], [5.62, 7.688, 23.592], [4.962, 0.768, 17.796], [10.177, 0.625, 18.107], [3.218, 6.231, 12.141], [3.632, 2.232, 17.638], [4.184, 4.184, 22.062], [6.773, 2.436, 23.159], [5.301, 9.432, 21.77], [9.018, 2.388, 17.906], [8.962, 0.563, 19.853], [8.842, 9.511, 17.776], [4.181, 7.621, 19.951], [4.17, 4.164, 19.968], [3.755, 9.431, 17.525], [0.37, 7.681, 23.587], [10.514, 3.841, 18.171], [5.624, 0.684, 23.585], [9.436, 7.679, 22.059], [5.617, 4.184, 23.591], [7.829, 9.212, 19.478], [4.19, 0.686, 22.058], [2.809, 7.681, 23.53], [6.768, 5.933, 23.162], [5.306, 2.437, 21.769], [7.756, 2.712, 19.474], [5.298, 5.936, 21.776], [2.871, 9.237, 19.462], [2.779, 9.431, 21.574], [1.816, 6.108, 19.616], [8.441, 5.974, 19.254], [0.065, 10.422, 16.125], [1.521, 9.428, 23.154], [4.813, 1.937, 14.296], [8.031, 9.431, 21.575], [2.83, 2.601, 19.402], [0.367, 4.18, 23.588], [9.441, 0.68, 22.057], [6.771, 9.433, 23.156], [7.349, 7.975, 16.069], [8.195, 10.525, 14.54], [1.517, 5.928, 23.159], [6.238, 1.812, 18.808], [5.697, 8.32, 17.015], [1.438, 10.063, 18.24], [6.949, 6.625, 12.549], [2.292, 2.69, 13.558], [8.906, 9.209, 15.736], [9.269, 4.138, 19.938], [2.747, 0.386, 14.832], [5.394, 6.235, 17.166], [8.852, 5.248, 17.309], [4.549, 8.154, 15.341], [7.53, 2.235, 13.326], [9.475, 7.59, 14.757], [1.136, 3.82, 14.598], [1.511, 4.132, 19.557], [5.675, 7.59, 13.793], [0.776, 6.921, 14.374], [0.854, 3.424, 16.434], [3.72, 5.816, 15.993], [6.409, 0.721, 14.232], [8.164, 5.86, 15.318], [6.4, 4.364, 13.729]]}, "run_times": ["melt and quench of 2 cells with the learned potential PET-MAD, 64 runs (164 atoms): 2,399 to 5,592 s each on 4 vCPUs (AMD EPYC, Intel Xeon).", "r²SCAN relaxation, 123 runs (164 atoms): 128 to 1,615 s each on 16 vCPUs (AMD EPYC, Intel Xeon).", "HSE06 single point, 4 runs (164 atoms): 412 to 1,012 s each on 16 vCPUs (AMD EPYC, Intel Xeon)."]}